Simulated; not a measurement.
{"formula": "Sr4Sn4O11", "space_group": "Pm", "property": "electric field gradients and quadrupole couplings", "method": {"name": "r²SCAN", "program": "dft", "known_error": "In our tests on 74 crystals, 83 quadrupole couplings of various elements lay typically 10% from the measured ones, and within 25% four times in five, though small ones can be far off."}, "notes": ["The gradients are for atoms at rest. Vzz is the tensor's principal value of largest size. A coupling is the size of eQVzz/h, for the isotope's tabulated quadrupole moment Q (Stone, IAEA, INDC(NDS)-0833, 2021). A site's number counts its element's sites in the structure's order.", "Spin–orbit coupling is left out, which can move the gradients at and beside Sn. In our tests it moved some heavy elements' by next to nothing, and Bi's in Bi₂Se₃ by over half.", "The remaining notes are on the crystal's structure and ground state.", "The gap of an oxide of Zn, Cd, In or tetravalent Sn in r²SCAN is often half the real one."], "structure": {"cell": {"a": 5.796, "b": 7.876, "c": 5.824, "beta": 90.27}, "sites": [["Sr", "1a", 0, 0, 0], ["Sr", "1a", 0.4947, 0, 0.5038], ["Sr", "1b", 0.5007, 0.5, 0.5618], ["Sr", "1b", 0.9846, 0.5, 0.0569], ["Sn", "2c", 0.4938, 0.2506, 0.0311], ["Sn", "2c", 0.997, 0.26, 0.5311], ["O", "1a", 0.5684, 0, 0.0539], ["O", "1a", 0.9301, 0, 0.5417], ["O", "1b", 0.4169, 0.5, 0.0055], ["O", "2c", 0.2144, 0.2208, 0.2479], ["O", "2c", 0.2789, 0.213, 0.7504], ["O", "2c", 0.7117, 0.2925, 0.3091], ["O", "2c", 0.772, 0.2866, 0.8119]], "relaxed_in": "r²SCAN", "starting_structure": "a calculated one from the Open Quantum Materials Database"}, "values": {"sites": {"Sr1": {"Vzz_1e21_V_per_m2": -3.69, "asymmetry": 0.34, "isotope": "87Sr", "quadrupole_coupling_size_MHz": 27.2, "highest_NQR_line_MHz": 4.49}, "Sr2": {"Vzz_1e21_V_per_m2": -6.17, "asymmetry": 0.45, "isotope": "87Sr", "quadrupole_coupling_size_MHz": 45.5, "highest_NQR_line_MHz": 7.45}, "Sr3": {"Vzz_1e21_V_per_m2": 8.02, "asymmetry": 0.48, "isotope": "87Sr", "quadrupole_coupling_size_MHz": 59.1, "highest_NQR_line_MHz": 9.67}, "Sr4": {"Vzz_1e21_V_per_m2": 5.79, "asymmetry": 0.46, "isotope": "87Sr", "quadrupole_coupling_size_MHz": 42.7, "highest_NQR_line_MHz": 7.0}, "Sn1": {"Vzz_1e21_V_per_m2": -4.27, "asymmetry": 0.1}, "Sn2": {"Vzz_1e21_V_per_m2": -4.4, "asymmetry": 0.17}, "O1": {"Vzz_1e21_V_per_m2": 9.39, "asymmetry": 0.1, "Vzz_axis": "along b", "isotope": "17O", "quadrupole_coupling_size_MHz": 5.81, "highest_NQR_line_MHz": 1.74}, "O2": {"Vzz_1e21_V_per_m2": 9.94, "asymmetry": 0.04, "Vzz_axis": "along b (towards a neighbouring Sn)", "isotope": "17O", "quadrupole_coupling_size_MHz": 6.15, "highest_NQR_line_MHz": 1.85}, "O3": {"Vzz_1e21_V_per_m2": 9.27, "asymmetry": 0.1, "Vzz_axis": "along b", "isotope": "17O", "quadrupole_coupling_size_MHz": 5.74, "highest_NQR_line_MHz": 1.72}, "O4": {"Vzz_1e21_V_per_m2": 9.16, "asymmetry": 0.07, "Vzz_axis": "towards a neighbouring Sn", "isotope": "17O", "quadrupole_coupling_size_MHz": 5.67, "highest_NQR_line_MHz": 1.7}, "O5": {"Vzz_1e21_V_per_m2": 9.21, "asymmetry": 0.04, "Vzz_axis": "towards a neighbouring Sn", "isotope": "17O", "quadrupole_coupling_size_MHz": 5.7, "highest_NQR_line_MHz": 1.71}, "O6": {"Vzz_1e21_V_per_m2": 9.58, "asymmetry": 0.08, "Vzz_axis": "towards a neighbouring Sn", "isotope": "17O", "quadrupole_coupling_size_MHz": 5.93, "highest_NQR_line_MHz": 1.78}, "O7": {"Vzz_1e21_V_per_m2": 9.49, "asymmetry": 0.06, "Vzz_axis": "towards a neighbouring Sn", "isotope": "17O", "quadrupole_coupling_size_MHz": 5.87, "highest_NQR_line_MHz": 1.76}}}, "ground_state": {"method": "r²SCAN", "program": "dft", "energy_above_hull_meV_per_atom": 84, "magnetic_order": "none"}, "notes_on_the_results": {"notes": ["By Löwdin's projections, O2's p orbital along the axis of Vzz holds 1.52 electrons, and the two across it 1.78 each on average; O6's p orbital along the axis of Vzz holds 1.52 electrons, and the two across it 1.77 each on average; O7's p orbital along the axis of Vzz holds 1.52 electrons, and the two across it 1.77 each on average. These counts move charge from anions to cations, so they compare only between sites with like neighbours, and to about 0.03 electron. In our tests such counts followed large changes of a gradient, but not always those of about 10%."]}, "run_times": {"this_property": ["r²SCAN single point with electric field gradients (19 atoms, 150 k-points): 16 s on 16 vCPUs (AMD EPYC).", "r²SCAN single point (19 atoms, 150 k-points): 25 s on 16 vCPUs (AMD EPYC).", "Together these used 11 vCPU-minutes."]}}